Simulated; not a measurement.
{"formula": "ZnCN2", "space_group": "I-42d", "property": "point defect", "of": {"defect": "N vacancy"}, "method": {"name": "DD-RSH-CAM supercell at one k-point, with the atoms relaxed from where r²SCAN left them after a search in PBEsol, and corrected for its size, with r²SCAN's changes of energy in a larger supercell of 160 atoms", "program": "VASP 6.6.1, with our DFT code for the band gap and the permittivities, and pydefect 0.10.1 for the correction", "known_error": "Seven anion vacancies' levels were 0.2 eV from measured ones on average; those tests had no larger supercell and no relaxation in the hybrid."}, "notes": ["Charges from +3 to −3 were calculated, in a supercell of 64 atoms whose images lie 10.3 Å apart. There, at one mean-value k-point, away from Γ, VASP relaxed twelve defect structures with PBEsol, and then, with r²SCAN, the best at each charge that the defect held. A relaxation stops, often at its first step in the second functional, once it is predicted to gain under 4 meV more in the first or 8 meV in the second, and that gain is counted. One that runs out of steps may have up to 50 meV left. The size correction (after Kumagai and Oba) uses a static permittivity of 5.7 to 8.7 by axis.", "Only the nearest neighbours are listed, so longer bonds may be left out.", "The remaining notes are on the crystal's structure and ground state.", "The gap in r²SCAN is typically 20 to 30% too narrow, by our tests."], "caution": "Some of these results are doubtful; see the notes after them.", "values": {"host_band_gap_eV": 6.3, "stable_charges": [1, -1, -2], "further_charges_may_be_stable": true, "transition_levels": [{"charges": "+1/-1", "above_valence_band_eV": 4.35, "below_conduction_band_eV": 1.95}, {"charges": "-1/-2", "above_valence_band_eV": 6.14, "below_conduction_band_eV": 0.16}]}, "structure": {"cell": {"a": 8.786, "c": 5.411}, "sites": [["Zn", "8d", 0.0464, 0.25, 0.125], ["C", "8d", 0.5685, 0.25, 0.125], ["N", "16e", 0.0723, 0.6912, 0.4202]], "relaxed_in": "r²SCAN", "starting_structure": "a measured one from the Crystallography Open Database"}, "ground_state": {"method": "r²SCAN", "program": "our DFT code", "energy_above_hull_meV_per_atom": 0, "magnetic_order": "none"}, "notes_on_the_results": {"notes": ["VASP then relaxed the perfect cell and five of the defect's structures in DD-RSH-CAM, on the same lattice. The perfect cell's atoms moved by up to 0.02 Å, which gained 0.32 eV, and the defect's structures were given the same moves beforehand. The valence-band top is the perfect cell's highest level, moved by r²SCAN's step from its k-point to the true top. The gap of 6.30 eV is DD-RSH-CAM's by our DFT code on r²SCAN's structure, plus the 0.03 eV by which relaxing widened it at the cell's k-point. DD-RSH-CAM's share of exact exchange falls from 100% at short range to 29% at long range, which is the inverse of the crystal's electronic permittivity, and is half way between at 0.4 Å.", "With r²SCAN, VASP also relaxed the states that are stable or nearly so in a larger supercell, of 160 atoms whose images lie 13.6 Å apart, and corrected them likewise. That changed their energies by +0.10 eV at +1, −0.05 eV at 0, +0.02 eV at −1 and +0.10 eV at −2. DD-RSH-CAM wasn't run in that cell, and its energies at those charges are given the same changes.", "As the Fermi level rises through the gap, the defect's charge goes from +1 to −1, then −2. (+1/−1) lies 4.35 eV above the valence-band top and 1.95 eV below the conduction-band bottom. It takes more than one electron at once, but there the charge 0 lies 0.02 eV higher, so near that a negative U isn't shown. (−1/−2) lies 6.14 eV above the valence-band top and 0.16 eV below the conduction-band bottom.", "Counting from the valence-band top, the study from r²SCAN's energies, in HSE06's gap of 4.9 eV, has (+1/0) at 3.15 eV; (0/−1) at 3.31 eV; (−1/−2) at 4.75 eV. That puts (+1/0) 1.75 eV, (0/−1) 1.59 eV and (−1/−2) 0.15 eV below HSE06's conduction-band bottom.", "At a charge of +1, its nearest C (at first 1.21 Å away) moves about 0.3 Å inwards. At a charge of −1, its nearest C (at first 1.21 Å away) moves about 0.5 Å outwards. At a charge of −2, with one unpaired electron and 55% of the atoms' spin on one C, one Zn atom nearby moves 1.0 Å towards the site, and then has 1 C at 2.03 Å, 2 N at 2.18 Å and 1 Zn at 2.42 Å.", "The defect's own relaxation in DD-RSH-CAM gained 0.03 eV at +1, 0.02 eV at 0, 0.11 eV at −1, 0.05 eV at −2 and 0.08 eV at −3.", "The following capture's numbers are only for information, and aren't settled, since one of its two states isn't counted as stable. At a charge of −1 the defect can capture a hole from the valence-band top, which frees 4.33 eV. The atoms then move, by 12.1 amu^½ Å in mass-weighted distance, and give 1.36 eV to phonons, so the emission peaks at 2.97 eV. Of that relaxation, 0.28 eV is the correction for the cell's size, mostly for the ions' polarisation beyond it. The motion and its forces are only those within the cell. By the forces that set off that motion, the phonons' mean energy is 57 meV, and so the Huang–Rhys factor is 24. That makes the band 0.65 eV wide at half its height in the cold, and 0.73 eV at 300 K. The two states' parabolas cross 1.6 eV up, which is the classical barrier to capture without light. Any error in DD-RSH-CAM's gap passes into these energies. This capture is at the level (0/−1), 4.33 eV above the valence-band top and 1.97 eV below the conduction-band bottom. That isn't among the levels above, since the state at a charge of 0 misses being stable by 0.02 eV where it comes nearest. In that state, with one unpaired electron and 50% of the atoms' spin on one N, its nearest C (at first 1.21 Å away) moves about 0.7 Å inwards.", "That near the conduction-band bottom, and at so high a charge, (−1/−2) may not lie in the gap at all, given the error of the correction for the cell's size.", "In the study in r²SCAN, the last electron at a charge of −2 is bound hardly more deeply, if at all, than one that traps itself in the perfect crystal, which gains 0.37 eV with its self-interaction avoided. So it may belong or pass to the host, and that charge may not be stable.", "The remaining notes are on the crystal's structure and ground state.", "Learned potentials relaxed some other structures of this formula and put them higher, and DFT didn't calculate them, so one may still be lower."]}, "run_times": {"this_property": ["Our DFT code, r²SCAN DFPT permittivity and Born charges with their ground state (16 atoms, 45 k-points, further k-points of its own for the field's response): 9 s on 16 vCPUs (AMD EPYC).", "Our DFT code, RPA@r²SCAN dielectric matrix at one q-point with its ground state (16 atoms, 3 k-points, 871 empty bands, 150 eV screening cutoff): 20 s on 16 vCPUs (AMD EPYC).", "Our DFT code, DD-RSH-CAM single point (16 atoms, 45 k-points): 41 s on 16 vCPUs (AMD EPYC).", "Our DFT code, DD-RSH-CAM's screened stand-in single point with band energies (16 atoms, 45 k-points, bands at 4 k-points): 75 s on 16 vCPUs (AMD EPYC).", "Our DFT code, r²SCAN single point (16 atoms, 45 k-points): 4 s on 4 vCPUs (AMD EPYC).", "Our DFT code, HSE06 single point with band energies (16 atoms, 45 k-points, bands at 4 k-points): 52 s on 16 vCPUs (AMD EPYC).", "Our DFT code, r²SCAN single point with band energies (16 atoms, 6×6×6 k-mesh, bands at 4 k-points): 13 s on 4 vCPUs (AMD EPYC).", "Our DFT code, r²SCAN DFPT Γ-point phonons, permittivity and Born charges with their ground state (16 atoms, 45 k-points, further k-points of its own for the field's response): 22 s on 16 vCPUs (AMD EPYC).", "pydefect, finite-size charge corrections, 21 runs: 2 to 4 s each on 4 vCPUs, summing to 52 s.", "Its runs, timed or not, include those on the perfect crystal, and the semilocal search for the defect's structures."]}}